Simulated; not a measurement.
{"formula": "Rb3CuF6", "space_group": "I4/m", "property": "relaxed structure and formation energy", "method": {"name": "r²SCAN", "program": "dft", "known_error": "On oxides and halides in our tests, it missed measured formation enthalpies by 0.07 eV per atom and volumes by 1% on average. Its competing phases and elements may have used any of our builds. Put on one zero, their energies agreed within 0.13 meV per atom in nine of ten, but about one magnetic run in fifty ended in another state."}, "notes": ["DFT took every step of the relaxation. No distortion of lower symmetry was looked for, except any that an order of spins or orbitals brings, so the crystal may be unstable against one.", "The hull is built from a list of measured and predicted phases of these elements, in the same method. Most of those were relaxed by a learned potential and then loosely by DFT, which in a few left the potential's cell as it was.", "In our tests the cohesive energies of 22 transition metals missed by 0.4 eV per atom on average, and a compound carries its elements' errors in proportion.", "A label such as Rb1 counts that element's sites, in the structure's order.", "The formation energy is relative to bcc Rb, fcc Cu and F₂ molecules.", "Our list of phases has no other structure of this formula, so none was compared.", "Its gap is called direct or indirect in the zone of the magnetic cell, which is twice as large as the crystal's primitive cell and folds its bands.", "r²SCAN can choose the wrong magnetic order, or give one to a crystal that really has none."], "caution": "Some of these results are doubtful; see the notes after them.", "structure": {"cell": {"a": 6.26, "c": 9.111}, "sites": [["Rb", "2a", 0, 0, 0], ["Rb", "4d", 0, 0.5, 0.25], ["Cu", "2b", 0, 0, 0.5], ["F", "4e", 0, 0, 0.2912], ["F", "8h", 0.236, 0.3524, 0]], "relaxed_in": "r²SCAN", "before_relaxation": {"source": "a calculated one from the Alexandria database", "space_group": "I4/m", "cell": {"a": 6.366, "c": 9.269}, "sites": [["Rb", "2a", 0, 0, 0], ["Rb", "4d", 0, 0.5, 0.25], ["Cu", "2b", 0, 0, 0.5], ["F", "4e", 0, 0, 0.2897], ["F", "8h", 0.2331, 0.3542, 0]]}}, "values": {"formation_energy_eV_per_atom": -2.548, "energy_above_hull_meV_per_atom": 0, "cohesive_energy_eV_per_atom": 3.69, "band_gap_eV": 2.3, "gap_is_direct": false, "least_direct_gap_eV": 2.31, "density_g_per_cm3": 4.04, "volume_Å3_per_atom": 17.85, "magnetic_order": "antiferromagnetic", "kind_of_order_is_decided_in_this_method": true, "net_moment_μB_per_formula_unit": 0.0, "dimensions_of_bonding": 3, "is_polar": false, "nearest_neighbours_Å": {"Cu–F": 1.89, "Rb–F": 2.65}, "neighbours": {"Rb1": "6 F (2 at 2.65 and 4 at 2.66 Å) [RbF₆ octahedron]", "Rb2": "12 F (4 at 2.87, 4 at 3.15 and 4 at 3.58 Å)", "Cu": "6 F (4 at 1.89 and 2 at 1.90 Å) [CuF₆ octahedron]", "F1": "1 Cu at 1.90 Å and 5 Rb (1 at 2.65 and 4 at 3.15 Å)", "F2": "1 Cu at 1.89 Å and 5 Rb (1 at 2.66, 2 at 2.87 and 2 at 3.58 Å)"}, "shortest_distances_of_other_pairs_Å": {"Rb–Rb": 3.87, "Rb–Cu": 3.87}, "lowest_mixture_of_other_formulas": [{"formula": "Rb2CuF5", "space_group": "P4/mmm", "share_of_atoms": 0.8, "formation_energy_eV_per_atom": -2.444, "structure_is_from": "Alexandria"}, {"formula": "RbF", "space_group": "Fm-3m", "share_of_atoms": 0.2, "formation_energy_eV_per_atom": -2.87, "structure_is_from": "the Materials Project"}], "energy_above_that_mixture_meV_per_atom": -19}, "notes_on_the_results": {"notes": ["Started from a learned potential's guess instead, DFT relaxes the crystal into another form, which isn't clearly lower.", "Without a U, the gap in r²SCAN of a compound with moments on an open d shell can be several times too narrow."]}, "run_times": {"relaxation_and_ground_state": ["The learned potential PET-MAD, first guess at the structure, which DFT may not use (10 atoms): 13 s on 4 vCPUs (Intel Xeon).", "r²SCAN single point, 9 runs: from 4 s (10 atoms, 4×4×4 k-mesh, light settings) to 24 s (10 atoms, 245 k-points) on 4 vCPUs, summing to 77 s.", "r²SCAN single point, 2 runs (20 atoms, spin-polarised): 7 s (32 k-points, light settings) and 13 s (108 k-points) on 16 vCPUs (AMD EPYC).", "r²SCAN relaxation, 2 runs (10 atoms): 11 s (5×5×5 k-mesh, 5 steps) and 16 s (3×3×3 k-mesh, spin-polarised, 4 steps) on 4 vCPUs.", "r²SCAN relaxation (10 atoms, 4×4×4 k-mesh, spin-polarised, 4 steps): 4 s on 16 vCPUs (AMD EPYC).", "r²SCAN single point with band energies, 2 runs (20 atoms, 108 k-points, spin-polarised): 25 s (bands at 74 k-points) and 27 s (bands at 135 k-points) on 16 vCPUs (AMD EPYC).", "Together these used 28 vCPU-minutes."]}}